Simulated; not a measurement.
{"formula": "Zn2Ti2SnO7", "space_group": "Cmcm", "property": "spin–orbit splittings at the band edges", "method": {"name": "r²SCAN with spin–orbit coupling", "program": "dft", "known_error": "In our tests on 11 semiconductors with no atom heavier than tellurium, r²SCAN's split-off energies were typically 5% under the measured ones (in Carrier and Wei, arXiv:cond-mat/0403409), while its gaps are usually too narrow, and its spin splittings have had only one test against measurement (Sakano et al., arXiv:1205.3005)."}, "notes": ["The bands, and so the gap, were made self-consistent with spin–orbit coupling, with no atom moved.", "The crystal has an inversion, which with time reversal keeps every level twofold, so no band's spins are split.", "Coordinates of k are in the reciprocal axes of the conventional cell.", "The remaining notes are on the crystal's structure and ground state.", "The gap in r²SCAN is typically 20 to 30% too narrow, by our tests."], "structure": {"cell": {"a": 14.017, "b": 7.145, "c": 6.522}, "sites": [["Zn", "8e", 0.1945, 0, 0], ["Ti", "8g", 0.1162, 0.3653, 0.25], ["Sn", "4c", 0, 0.8146, 0.25], ["O", "4c", 0, 0.5113, 0.25], ["O", "8g", 0.2301, 0.4868, 0.25], ["O", "16h", 0.1136, 0.2233, 0.0238]], "relaxed_in": "r²SCAN", "starting_structure": "a calculated one from the Alexandria database"}, "values": {"r²SCAN_gap_without_the_coupling_eV": 2.8, "r²SCAN_gap_with_the_coupling_eV": 2.79, "valence_top_at": "near k = (0.08, 0.44, 0.01)", "conduction_bottom_at": "zone-boundary point k = (1, 0, 0)", "valence_spin_splitting_meV": 0, "valence_spin_splitting_coefficient_α_eV_Å": 0, "conduction_spin_splitting_meV": 0, "conduction_spin_splitting_coefficient_α_eV_Å": 0}, "ground_state": {"method": "r²SCAN", "program": "dft", "energy_above_hull_meV_per_atom": 112, "magnetic_order": "none"}, "notes_on_the_results": {"notes": ["Without the coupling, neither edge is a threefold level that lies clear of the other bands, so no split-off energy is given."]}, "run_times": {"this_property": ["r²SCAN+SOC single point with band energies (24 atoms, 36 k-points, with a search for the band edges over many further k-points): 26 s on 16 vCPUs (AMD EPYC)."]}}